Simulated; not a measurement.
{"series": "AlCl3I*, on the clean faces of conductors", "what_changes": "the face", "about": "These values are gathered from the members' own records, and the series may have further members that aren't given here. A pair of members is compared in the methods that have both. The methods disagree on it if two put it in opposite orders, each by more than any stated margin, and it's otherwise too close to tell if one is within that margin. Signs are counted likewise. A percentage is null where the mean size is within the margin. Agreement between methods doesn't show that they're right.", "quantities": [{"quantity": "the energy of Al(solid) + 3 HCl(g) + HI(g) → AlCl3I* + 2 H2(g), in eV", "methods_and_checks": ["Plane-wave PAW DFT. rev-vdW-DF2 made the structures and vibrations, from starts that learned potentials proposed, and r²SCAN+rVV10, optB88-vdW and RPBE are single points on those structures. optB88-vdW is close kin to rev-vdW-DF2, so their agreement shows little, and RPBE has no dispersion, so it binds large fragments too weakly. A star marks what is adsorbed. Each fragment is alone in its cell on a clean face, where a film that grows is crowded and rough. Energies are electronic, with no zero-point energy unless they say so. Against 9 binding energies of H, O and small molecules on Ru, Rh and Ir, derived from measurements, the mean absolute error was 0.33 eV (29% of the mean size) in rev-vdW-DF2, 0.49 (43%) in r²SCAN+rVV10, 0.33 (29%) in optB88-vdW and 0.29 (25%) in RPBE. In rev-vdW-DF2, all of them were too strong. RPBE's error is mostly that of NH₃ and two alkanes, which it binds too weakly or not at all. In rev-vdW-DF2, 7 differences between them of over 0.2 eV (0.61 on average) were 25% off, and 100% had the right sign. So rev-vdW-DF2 missed our pass mark (0.2 eV and 25%, with differences under 50% off and 85% right in sign). Trends between faces are barely tested. No measured case had a halogen, a precursor or a large ligand, or was on Mo or a compound. In all 26 whole reactions that were checked against tabulated enthalpies (of metal halides, carbonyls and RuO₄), all four methods put the way from the gaseous precursor to the film too far uphill, by a mean 1.6 to 1.9 eV a molecule (47% to 57% of the mean size). Their spread doesn't show this error, and how it's shared among the steps is unknown."], "members": [{"member": "Al₃Sc(111)", "rev-vdW-DF2": -6.06, "r²SCAN+rVV10": -6.28, "optB88-vdW": -6.49, "RPBE": -4.73}, {"member": "Al₃Ta(110)", "note": "In DFT 1 of its 6 starts didn't stay whole, and the lowest of those became AlCl3* + I*, so this minimum may be a high and short-lived one, whose energy is no guide to how strongly the face binds it.", "rev-vdW-DF2": -6.75, "r²SCAN+rVV10": -6.99, "optB88-vdW": -7.04, "RPBE": -5.28}, {"member": "Al₃Ti(110)", "note": "In DFT 3 of its 5 starts didn't stay whole, and the lowest of those became AlCl3* + I*, so this minimum may be a high and short-lived one, whose energy is no guide to how strongly the face binds it.", "rev-vdW-DF2": -5.8, "r²SCAN+rVV10": -5.99, "optB88-vdW": -6.24, "RPBE": -4.67}, {"member": "γ-TiAl(110)", "note": "In DFT 1 of its 5 starts didn't stay whole, and the lowest of those became AlCl3* + I*, so this minimum may be a high and short-lived one, whose energy is no guide to how strongly the face binds it.", "rev-vdW-DF2": -5.83, "r²SCAN+rVV10": -6.06, "optB88-vdW": -6.27, "RPBE": -4.77}, {"member": "η₂-CuAl(001)", "note": "In DFT 1 of its 3 starts didn't stay whole, and the lowest of those became AlCl2I* + Cl*, so this minimum may be a high and short-lived one, whose energy is no guide to how strongly the face binds it.", "rev-vdW-DF2": -6.78, "r²SCAN+rVV10": -7.07, "optB88-vdW": -7.21, "RPBE": -5.27}, {"member": "θ-CuAl₂(001)", "note": "In DFT 1 of its 5 starts didn't stay whole, and the lowest of those became AlCl2I* + Cl*, so this minimum may be a high and short-lived one, whose energy is no guide to how strongly the face binds it.", "rev-vdW-DF2": -6.38, "r²SCAN+rVV10": -6.59, "optB88-vdW": -6.79, "RPBE": -5.09}, {"member": "θ-CuAl₂(101)", "note": "In DFT 1 of its 5 starts didn't stay whole, and the lowest of those became AlCl2I* + Cl*, so this minimum may be a high and short-lived one, whose energy is no guide to how strongly the face binds it.", "rev-vdW-DF2": -5.63, "r²SCAN+rVV10": -5.91, "optB88-vdW": -6.01, "RPBE": -4.14}], "agreement": {"margin": 0.05, "all methods but RPBE": {"on_each_member's_sign": {"agree": 7, "disagree": 0}, "on_each_pair's_order": {"agree": 19, "disagree": 0, "too_close_to_tell": 2}}, "all methods": {"on_each_member's_sign": {"agree": 7, "disagree": 0}, "on_each_pair's_order": {"agree": 18, "disagree": 0, "too_close_to_tell": 3}}, "r²SCAN+rVV10 against rev-vdW-DF2": {"on_each_member's_sign": {"agree": 7, "disagree": 0}, "on_each_pair's_order": {"agree": 19, "disagree": 0, "too_close_to_tell": 2}, "mean_difference": -0.237, "mean_absolute_difference_as_percent_of_the_mean_size": 3.8, "mean_absolute_difference_in_changes_between_members_as_percent_of_their_mean_size": 7.8}, "optB88-vdW against rev-vdW-DF2": {"on_each_member's_sign": {"agree": 7, "disagree": 0}, "on_each_pair's_order": {"agree": 19, "disagree": 0, "too_close_to_tell": 2}, "mean_difference": -0.403, "mean_absolute_difference_as_percent_of_the_mean_size": 6.5, "mean_absolute_difference_in_changes_between_members_as_percent_of_their_mean_size": 10.0}, "RPBE against rev-vdW-DF2": {"on_each_member's_sign": {"agree": 7, "disagree": 0}, "on_each_pair's_order": {"agree": 18, "disagree": 0, "too_close_to_tell": 3}, "mean_difference": 1.33, "mean_absolute_difference_as_percent_of_the_mean_size": 21.5, "mean_absolute_difference_in_changes_between_members_as_percent_of_their_mean_size": 38.1}}}]}